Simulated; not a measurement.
{"formula": "CuNiInF6", "space_group": "P-31c", "property": "magnetic ground state among collinear orders", "method": {"name": "r²SCAN+U (U = 2.4 eV on Ni)", "program": "dft", "known_error": "On oxides and halides with a U in our tests, it told rightly whether a magnet has a net moment or is an antiferromagnet in 158 of 184, missed measured ordered moments by 0.3 μB on average, and gave an order to 10 of 11 that really have none. Its competing phases and elements may have used any of our builds. Put on one zero, their energies agreed within 0.13 meV per atom in nine of ten, but about one magnetic run in fifty ended in another state."}, "notes": ["The moments are spins alone, and a site's is that within a sphere whose radius is about 0.4 of its atom's shortest bond."], "caution": "Some of these results are doubtful; see the notes after them.", "values": {"magnetic_order": "antiferromagnetic", "kind_of_order_is_decided_in_this_method": false, "net_moment_μB_per_formula_unit": 0.0, "site_moments_μB": {"Ni": [1.73, -1.73]}, "list_of_orders": [{"order": "the ground state's order (spins opposed in none of the Ni–Ni pairs at 5.40 Å and all at 5.49 Å)", "energy_meV_per_magnetic_atom": -0.3}, {"order": "spins opposed in 2/3 of the Ni–Ni pairs at 5.40 Å and 2/3 at 5.49 Å", "energy_meV_per_magnetic_atom": 0.0}, {"order": "spins opposed in none of the Ni–Ni pairs at 5.40 Å and half at 5.49 Å", "energy_meV_per_magnetic_atom": 0.0}, {"order": "parallel spins", "energy_meV_per_magnetic_atom": 0}]}, "structure": {"cell": {"a": 5.399, "c": 9.032}, "sites": [["Cu", "2b", 0, 0, 0], ["Ni", "2c", "1/3", "2/3", 0.25], ["In", "2d", "2/3", "1/3", 0.25], ["F", "12i", 0.0114, 0.3552, 0.1313]], "relaxed_in": "r²SCAN+U (U = 2.4 eV on Ni)", "starting_structure": "a calculated one from the Alexandria database"}, "ground_state": {"method": "r²SCAN+U", "program": "dft", "energy_above_hull_meV_per_atom": 136}, "notes_on_the_results": {"notes": ["By their coarse meshes of k-points, the list's energies can be several meV off.", "The magnetic order is undecided, since the lowest states are too close to rank with confidence. One of them has a net moment of 2.0 μB per formula unit, and the values are for another. Spins are parallel out to 5.40 Å, and opposed in all of the Ni–Ni pairs at 5.49 Å and in all at 7.70 Å. The spins form alternating (001) layers, 4.5 Å apart.", "This is the lowest state found from 15 collinear starts. The list's distances and energies, per Ni, are from rougher runs with fewer k-points, on the structure relaxed from parallel spins. With the full k-points, and relaxed only where that promised a gain, this state lies 0.3 meV per Ni below parallel spins. Relaxing this order promised next to no gain, so its structure is the one to which the parallel start relaxed. The list leaves out further states, from +0.2 up.", "The electrons with a U may settle in several states, and this is the lowest that a search found in this cell.", "The crystal comes out as a metal with its U, which suits insulators: a U favours moments, and an order of charges or orbitals that would open a gap can be missed."]}}